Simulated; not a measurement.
{"formula": "C6H16MgO8", "space_group": "P2_1/c", "property": "relaxed structure and formation energy", "method": {"name": "r²SCAN+rVV10", "program": "dft", "known_error": "On molecular and organic crystals with hydrogen in our tests, none with a Hubbard U, it put 14 formation energies 0.1 eV per atom below their measured enthalpies, and made volumes 5% too small, on average. Its competing phases and elements may have used one too. Put on one zero, their energies agreed within 0.13 meV per atom in nine of ten, but about one magnetic run in fifty ended in another state."}, "notes": ["The hull is built from a list of measured and predicted phases of these elements, in the same method. Most of those were relaxed by a learned potential and then loosely by DFT, which in a few left the potential's cell as it was.", "The formation energy leaves out zero-point energy, which matters with so much hydrogen.", "An organic compound can lie far above the hull and still keep, since its bonds change only over high barriers.", "The groups are judged by their atoms' distances, and leave out bonds to metals.", "A label such as H1 counts that element's sites, in the structure's order.", "The formation energy is relative to hcp Mg, H₂ molecules, graphite and O₂ molecules.", "Our list of phases has no other structure of this formula, so none was compared.", "The gap in r²SCAN+rVV10 is typically 20 to 30% too narrow, by our tests."], "values": {"formation_energy_eV_per_atom": -0.898, "energy_above_hull_meV_per_atom": 50, "cohesive_energy_eV_per_atom": 4.39, "band_gap_eV": 5.97, "gap_is_direct": true, "least_direct_gap_eV": 5.97, "density_g_per_cm3": 1.54, "volume_Å3_per_atom": 8.37, "magnetic_order": "none", "covalent_groups_of_non_metals_per_formula_unit": {"H2O": 4, "C6H8O4": 1}, "dimensions_of_bonding": 1, "is_polar": false, "nearest_neighbours_Å": {"H–O": 0.97, "H–C": 1.09, "C–O": 1.26, "Mg–O": 2.06}, "neighbours": {"Mg": "6 O (4 at 2.06 and 2 at 2.07 Å) [MgO₆ octahedron]", "H1, H2 and H8": "1 O at 0.99 Å, facing 1 O at 1.67 to 1.70 Å (O–H···O 158 to 170°)", "H3, H4, H5 and H7": "1 C at 1.09 to 1.10 Å", "H6": "1 O at 0.97 Å, facing 1 O at 1.97 Å (O–H···O 140°)", "C1": "2 O at 1.26 and 1.27 Å (123° apart) and 1 C at 1.51 Å", "C2 and C3": "2 H at 1.09 to 1.10 Å (106 to 107° apart) and 2 C at 1.51 to 1.53 Å (C–C–C 111 to 112°)", "O1": "1 C at 1.26 Å", "O2 and O3": "2 H at 0.97 to 0.99 Å (106 to 111° apart) and 1 Mg at 2.06 to 2.07 Å", "O4": "1 C at 1.27 Å and 1 Mg at 2.06 Å"}, "lowest_mixture_of_other_formulas": [{"formula": "H2O", "space_group": "R-3", "share_of_atoms": 0.581, "formation_energy_eV_per_atom": -1.067, "structure_is_from": "the Materials Project"}, {"formula": "C", "share_of_atoms": 0.177}, {"formula": "Mg(OH)2", "space_group": "P-3m1", "share_of_atoms": 0.161, "formation_energy_eV_per_atom": -1.908, "structure_is_from": "the Materials Project"}, {"formula": "CH4", "space_group": "I-43m", "share_of_atoms": 0.081, "formation_energy_eV_per_atom": -0.258, "structure_is_from": "the Materials Project"}], "energy_above_that_mixture_meV_per_atom": 50}, "measured": ["Measured at an unlisted temperature: a = 4.816 Å, b = 9.869 Å, c = 11.716 Å and β = 99.16° (Fleck et al., Zeitschrift für Kristallographie - New Crystal Structures 215, 107, 2000; COD 8101187). The relaxed volume is 5.7% smaller. In the measured cell, the relaxed fractional coordinates put every atom but H within 0.10 Å of its measured place, and every H within 0.23 Å. A measured place of H is often rough, above all where it was found with X-rays, which hardly see H and put it too near the atom that it is bonded to.", "Measured: volume 8.87 Å³/atom (293 K, diffraction)."], "structure": {"cell": {"a": 4.682, "b": 9.566, "c": 11.75, "beta": 99.72}, "sites": [["Mg", "2a", 0, 0, 0], ["H", "4e", 0.1261, 0.1967, 0.8785], ["H", "4e", 0.1859, 0.6922, 0.3532], ["H", "4e", 0.2213, 0.0558, 0.4281], ["H", "4e", 0.2735, 0.6168, 0.9769], ["H", "4e", 0.3336, 0.1517, 0.6363], ["H", "4e", 0.4135, 0.1794, 0.9752], ["H", "4e", 0.345, 0.5254, 0.1771], ["H", "4e", 0.4052, 0.5649, 0.3743], ["C", "4e", 0.2971, 0.5957, 0.7402], ["C", "4e", 0.3863, 0.5253, 0.9502], ["C", "4e", 0.4779, 0.0615, 0.6557], ["O", "4e", 0.11, 0.6883, 0.7484], ["O", "4e", 0.203, 0.1802, 0.9613], ["O", "4e", 0.2585, 0.617, 0.4088], ["O", "4e", 0.3035, 0.5279, 0.6475]], "relaxed_in": "r²SCAN+rVV10", "before_relaxation": {"source": "a measured one from the Crystallography Open Database", "space_group": "P2_1/c", "cell": {"a": 4.816, "b": 9.869, "c": 11.716, "beta": 99.16}, "sites": [["Mg", "2a", 0, 0, 0], ["H", "4e", 0.118, 0.1921, 0.8832], ["H", "4e", 0.199, 0.6803, 0.3602], ["H", "4e", 0.24, 0.0442, 0.4333], ["H", "4e", 0.29, 0.605, 0.9741], ["H", "4e", 0.344, 0.136, 0.6437], ["H", "4e", 0.372, 0.176, 0.9634], ["H", "4e", 0.378, 0.5235, 0.1775], ["H", "4e", 0.378, 0.5723, 0.3801], ["C", "4e", 0.3003, 0.5907, 0.7389], ["C", "4e", 0.3901, 0.5239, 0.9503], ["C", "4e", 0.4814, 0.0544, 0.658], ["O", "4e", 0.1282, 0.6835, 0.7484], ["O", "4e", 0.1977, 0.1747, 0.9575], ["O", "4e", 0.2509, 0.615, 0.4072], ["O", "4e", 0.3018, 0.5246, 0.6462]]}}, "notes_on_the_results": {"notes": ["DFT reaches this structure both by itself and after a learned potential has taken the relaxation's first steps. No distortion of lower symmetry was looked for, except any that an order of spins or orbitals brings, so the crystal may be unstable against one.", "Its volume ends 6% smaller than in the measured structure from which it began. The calculation leaves out thermal and zero-point expansion.", "The strongest bonds, judged by their lengths, form chains, and the shortest contact between those is H–O at 1.67 Å. Between atoms other than H it is O–O at 2.65 Å.", "The relaxed crystal is itself among the listed phases, and the Materials Project or the COD lists a sample in its space group.", "No moments survive from a start with parallel spins.", "The band gap is direct, at the zone-boundary point k = (0.5, 0, 0). The valence bands are as high at Γ, to within 0.01 eV. Here k is in the reciprocal axes of the conventional cell."]}, "run_times": {"relaxation_and_ground_state": ["The learned potential PET-MAD, first guess at the structure, which DFT may not use (62 atoms): 35 s on 4 vCPUs (AMD EPYC).", "r²SCAN+rVV10 single point, 2 runs (62 atoms, 20 k-points, spin-polarised): 11 to 12 s each on 16 vCPUs (AMD EPYC).", "r²SCAN+rVV10 relaxation, 4 runs (62 atoms): from 16 s (12 k-points, 8 steps) to 30 s (20 k-points, 13 steps) on 16 vCPUs (AMD EPYC), summing to 80 s.", "r²SCAN+rVV10 single point with band energies, 2 runs (62 atoms, 20 k-points): 17 s (bands at 35 k-points) and 20 s (bands at 76 k-points) on 16 vCPUs (AMD EPYC).", "Together these used 40 vCPU-minutes."]}}